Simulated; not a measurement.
{"formula": "K3InBi2", "space_group": "Ibam", "property": "effective masses", "method": {"name": "r²SCAN+rVV10 without spin–orbit coupling or phonons, as the bare bands' conductivity masses, averaged over each edge's carriers at 300 K", "program": "The DFT code and BoltzTraP2 26.3.1", "known_error": "In our tests on two lead chalcogenides, of whose gaps spin–orbit coupling takes much, masses without it were about four times the measured ones or more."}, "notes": ["A carrier's mass is the harmonic mean over directions.", "The distance to the next band is the least at one k-point, among the states within 0.1 eV of the edge.", "The remaining notes are on the crystal's structure and ground state.", "The ground state's two gaps alone don't show whether spin–orbit coupling has inverted the bands.", "Without spin–orbit coupling, the gap in r²SCAN+rVV10 of a compound of Pb, Bi or Po can be far wider than the real one, as it is in PbTe and Bi₂Te₃.", "With spin–orbit coupling a gap in r²SCAN+rVV10 is usually too narrow, unless the bands are inverted, so it needn't be nearer the real one than the gap without."], "caution": "Some of these results are doubtful; see the notes after them.", "structure": {"cell": {"a": 8.377, "b": 15.568, "c": 7.525}, "sites": [["K", "4a", 0, 0, 0.25], ["K", "8j", 0.2019, 0.3268, 0], ["In", "4b", 0.5, 0, 0.25], ["Bi", "8j", 0.2005, 0.6036, 0]], "relaxed_in": "r²SCAN+rVV10", "starting_structure": "a calculated one from the Open Quantum Materials Database"}, "values": {"electron_mass_mₑ": 0.11, "electron_masses_by_direction_mₑ": {"along a": 0.099, "along c": 0.1, "along b": 0.12}, "electron_density_of_states_mass_mₑ": 0.097, "effective_density_of_conduction_states_at_300_K_per_cm3": 7.6e+17, "conduction_bottom_at": "Γ", "distance_to_the_next_conduction_band_eV": 0.82, "hole_mass_mₑ": 2.6, "hole_masses_by_direction_mₑ": {"along c": 1.7, "along a": 3.1, "along b": 4.0}, "hole_density_of_states_mass_mₑ": 6.5, "effective_density_of_valence_states_at_300_K_per_cm3": 4.2e+20, "valence_top_at": "Γ", "distance_to_the_next_valence_band_eV": 0.0}, "ground_state": {"method": "r²SCAN+rVV10", "program": "dft", "energy_above_hull_meV_per_atom": 8, "magnetic_order": "none"}, "notes_on_the_results": {"notes": ["Spin–orbit coupling, which is left out, takes much of HSE06's gap, so the real masses may be far from these, and even several times lighter.", "Spin–orbit coupling may invert these bands, which would make these masses false."]}, "run_times": {"this_property": ["r²SCAN+rVV10 single point with band energies, 6 runs (12 atoms, 48 k-points): from 6 s (bands at 26 k-points) to 1.8 min (bands at 320 k-points) on 16 vCPUs, summing to 3.5 min.", "r²SCAN+rVV10 single point with band energies (12 atoms, 48 k-points, bands at 1 k-point): 20 s on 4 vCPUs (Intel Xeon).", "BoltzTraP2, band interpolation and Boltzmann transport (12 atoms, 5 bands, 677 irreducible k-points): 14 s on 4 vCPUs (AMD EPYC).", "Together these used 58 vCPU-minutes."]}}